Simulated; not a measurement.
{"formula": "MnGaB", "space_group": "Cmmm", "property": "altermagnetism and spin splitting", "method": {"name": "r²SCAN", "program": "dft", "known_error": "Its classing of a given order agreed with a second analysis for all 137 antiferromagnets in our tests, so it is as sure as the calculated order and structure."}, "notes": ["The remaining notes are on the crystal's structure and ground state.", "r²SCAN can give a metal moments that are too large, or that the real one lacks, and can choose the wrong order."], "caution": "The crystal's structure or ground state is in some doubt; see the notes after the results.", "structure": {"cell": {"a": 2.922, "b": 16.397, "c": 2.922}, "sites": [["Mn", "4i", 0, 0.1788, 0], ["Ga", "4j", 0, 0.4239, 0.5], ["B", "4j", 0, 0.2781, 0.5]], "relaxed_in": "r²SCAN", "starting_structure": "a calculated one from the Alexandria database"}, "values": {"is_altermagnet": false, "largest_spin_moment_within_a_sphere_μB": 2.45}, "ground_state": {"method": "r²SCAN", "program": "dft", "energy_above_hull_meV_per_atom": 86, "magnetic_order": "antiferromagnetic"}, "notes_on_the_results": {"notes": ["In the calculated order, spins are parallel out to 5.84 Å, and opposed in all of the Mn–Mn pairs at 5.86 Å and in none at 6.46 Å. The real crystal's pattern can be another.", "It isn't an altermagnet, since a translation takes one spin's atoms to the other's, which makes the two spins' bands the same at every k-point. None of the orders that were searched is one.", "The remaining notes are on the crystal's structure and ground state.", "Against the structure on which the magnetic orders were first compared, the lowest one's relaxation strains the crystal by up to 2.1%."]}}